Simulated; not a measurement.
{"material": "amorphous SiO₂/largely crystalline HfO₂ with an oxide layer of 50% In and 50% Ti", "family": "dipole layers between amorphous silica and largely crystalline hafnia", "design": {"dopant": "In", "codopant": "Ti", "share": 50}, "added_cations_1e14_per_cm2": {"In": 3.63, "Ti": 3.63}, "method": "Learned potentials made this structure. NEP89 quenched the two films, and PET-MAD relaxed them, and then, with every mass set to 25 u, melted the middle of the stack at 5000 K, held it at 3200 K for 4.5 ps, cooled it to 1400 K in 9 ps and then to 100 K, and relaxed it. r²SCAN at 500 eV (PAW, Γ point, dipole correction) then relaxed it for up to 12 steps, towards 0.12 eV/Å. Atoms tagged 0 stayed where the potentials put them, and those tagged 2 moved as one body. The undoped stacks' and crystalline oxides' values were calculated beforehand in the DFT code, with the same PAW files. A threshold shift is the vacuum step of a blank, which is the same stack with a layer of HfO₂, less this stack's.", "check_against_measurements": "This method missed its check: for six elements, differences between mean shifts were 0.32 V off, where 0.25 was allowed and predicting no change gives 0.44. That supports a large change's direction, and not its size. The other quantities are unchecked. No measured shift was compared for In. Measured with Ti alone, in other stacks: about +0.25 V for 1 nm of its oxide (Maeng et al., Applied Physics Letters 96, 082905, 2010).", "limits": "There is no silicon channel, gate metal or fixed charge, and the layer was put at the interface by hand. The potentials have no explicit long-range electrostatics. PET-MAD's energies favour large dipoles more than r²SCAN's do, so it probably exaggerates differences between layers. The slab's free faces can set its gap. The melt's height is fixed by an assumed volume for each oxide, which the added thickness mostly repeats.", "note": "This is one small glass. Its step scatters from glass to glass by 0.6 to 1.2 V, depending on the layer, so only the mean of many is a prediction. A state's shares are as the DFT code divides it among the atoms, and another division would give other shares.", "zero_of_the_shifts": "The blank only adds HfO₂ to HfO₂, which should shift nothing, yet its vacuum step lies 0.26 ± 0.05 V from that of the stack with no layer, for an unknown cause. So the zero of these shifts is unsure by about that much, and those from the blank were mostly more negative than the measured ones. This layer's mean shift is negative from the blank and positive from the stack with no layer, so the calculation doesn't show which way it moves a threshold.", "threshold_shift_of_all_cells_V": {"mean": -0.048, "standard_error": 0.059, "cells": 126, "mean_from_the_stack_with_no_layer": 0.223}, "r2SCAN": {"vacuum_step_hafnia_less_silica_eV": -1.886, "slab_gap_eV": 3.084, "highest_filled_state_shares": {"Si": 0.02, "O": 0.96, "Hf": 0.0, "In": 0.01, "Ti": 0.0}, "lowest_empty_state_shares": {"Si": 0.01, "O": 0.46, "Hf": 0.05, "In": 0.32, "Ti": 0.17}, "threshold_shift_V": 0.493, "largest_force_left_eV_per_angstrom": 0.083, "dopants": {"In": {"effective_coordination_number": 3.94, "oxygen_bond_angstrom": 2.069, "share_of_its_oxygens_on_Si": 0.53, "share_of_its_oxygens_on_Hf": 0.53}, "Ti": {"effective_coordination_number": 3.97, "oxygen_bond_angstrom": 1.841, "share_of_its_oxygens_on_Si": 0.47, "share_of_its_oxygens_on_Hf": 0.47}}, "Si_O_Si_bridges": 37, "oxygens_on_one_Si": 22, "O_O_bonds": 0}, "structure_from_the_learned_potentials": {"cell_angstrom": [10.5, 10.5, 29.0], "elements": "Si O O O O O O O O O Si Si O Si O O O O O Si O O Si Si Si O O Si O O O O O Si Si Si Si O O O Si O Si O O Si O Si O O O O O O O Si Si O O Si O Si Si O O Si O O O O O Si Hf Hf O Hf Hf O O O Hf O Hf O O O O O O O O O O O Hf Hf O O O O O O O O O O O Hf O O O Hf O Hf Hf O Hf O O Hf O Hf Hf O O Hf O O Hf O O Hf Hf O Hf O O O Hf O Hf O O Hf In O O Ti Ti O O O O In O O O In O O O O In Ti Ti O", "tags": "0100100000001111101000011001101000111101010101101010101100100110000111101112121222122222222111221122211212211212121112121222111221112121111212211111111111111111111111", "positions_angstrom": [[1.001, 0.464, 6.251], [0.482, 9.089, 10.007], [0.733, 9.462, 5.624], [10.414, 1.648, 5.909], [8.66, 6.728, 17.986], [9.079, 9.995, 8.588], [3.467, 5.588, 7.463], [7.79, 6.24, 5.263], [2.524, 7.428, 5.638], [0.857, 7.606, 7.576], [3.625, 1.691, 6.714], [9.263, 5.832, 5.845], [0.596, 4.618, 11.38], [4.287, 9.117, 11.684], [5.568, 9.32, 12.717], [5.714, 6.052, 16.871], [6.894, 7.026, 12.191], [1.061, 4.887, 7.812], [0.39, 0.364, 12.647], [0.24, 6.236, 8.206], [2.949, 3.075, 7.201], [9.174, 3.035, 7.942], [0.988, 7.881, 5.973], [1.366, 4.268, 16.055], [2.125, 3.993, 11.219], [4.939, 6.402, 5.315], [7.831, 2.153, 5.885], [0.396, 1.612, 11.601], [0.556, 6.5, 9.751], [4.55, 7.909, 7.395], [4.858, 2.084, 9.874], [6.599, 3.22, 7.942], [0.977, 0.293, 7.857], [2.572, 4.368, 8.075], [8.912, 5.305, 14.86], [0.059, 10.366, 9.111], [10.492, 7.687, 10.671], [7.376, 9.194, 10.499], [10.41, 6.859, 5.253], [4.015, 7.58, 11.392], [3.802, 6.824, 6.43], [7.413, 2.407, 10.165], [9.294, 2.764, 6.319], [8.561, 4.552, 9.896], [5.089, 1.95, 6.047], [7.331, 7.566, 10.757], [2.684, 4.131, 9.671], [7.906, 3.385, 8.92], [1.803, 2.412, 11.575], [3.947, 0.714, 7.948], [5.87, 4.361, 11.017], [9.305, 6.053, 7.47], [0.071, 1.12, 10.099], [6.349, 5.993, 7.425], [3.121, 4.678, 12.237], [5.954, 2.778, 10.867], [7.565, 9.588, 8.919], [6.233, 4.165, 5.488], [10.431, 5.106, 15.655], [6.339, 5.727, 5.818], [6.504, 0.295, 8.693], [4.958, 0.617, 9.213], [4.607, 9.08, 16.356], [2.498, 0.951, 5.803], [7.126, 8.416, 7.9], [6.422, 2.822, 6.355], [9.533, 4.225, 5.593], [8.916, 7.266, 10.613], [6.157, 7.036, 9.726], [9.618, 2.531, 12.001], [4.52, 9.977, 10.297], [5.906, 7.376, 8.13], [1.708, 8.336, 19.497], [10.059, 0.209, 18.509], [8.263, 1.321, 19.053], [8.733, 7.063, 23.318], [7.082, 5.397, 18.152], [1.729, 8.317, 21.734], [3.286, 7.026, 19.396], [1.732, 0.343, 21.929], [3.482, 9.729, 22.218], [5.231, 8.317, 21.736], [6.671, 0.162, 18.48], [10.485, 5.913, 23.742], [3.481, 3.106, 23.689], [8.732, 5.591, 21.932], [10.482, 8.353, 23.691], [5.23, 3.067, 21.733], [6.978, 3.105, 23.688], [6.981, 8.356, 23.693], [3.483, 0.666, 23.742], [3.636, 3.927, 19.957], [10.291, 0.731, 16.512], [10.338, 9.507, 20.088], [3.482, 4.478, 22.218], [10.482, 9.728, 22.22], [1.428, 9.91, 18.044], [8.337, 6.826, 14.904], [10.482, 3.105, 23.687], [6.981, 0.666, 23.747], [1.732, 3.068, 21.733], [1.61, 2.74, 15.656], [8.078, 9.598, 13.88], [3.482, 5.916, 23.745], [6.899, 1.038, 16.705], [8.731, 8.318, 21.736], [5.234, 0.342, 21.928], [8.521, 8.059, 19.589], [5.216, 9.172, 17.929], [5.231, 5.592, 21.929], [0.534, 7.804, 12.188], [6.981, 9.728, 22.222], [5.408, 1.424, 19.391], [1.733, 7.063, 23.316], [4.893, 8.058, 19.68], [6.676, 6.87, 19.53], [10.371, 5.749, 18.427], [8.731, 0.341, 21.933], [6.909, 9.413, 20.117], [5.232, 1.813, 23.316], [7.859, 4.416, 15.768], [8.732, 1.814, 23.318], [5.231, 7.063, 23.318], [6.98, 5.916, 23.742], [3.426, 9.445, 20.133], [1.816, 3.17, 19.424], [0.182, 1.898, 19.463], [10.482, 0.666, 23.743], [1.733, 1.815, 23.316], [4.934, 3.892, 15.276], [0.108, 4.364, 20.065], [6.554, 2.934, 15.838], [6.98, 4.479, 22.217], [2.575, 1.914, 18.129], [10.483, 4.479, 22.217], [8.482, 9.456, 18.062], [6.01, 3.552, 17.855], [6.998, 4.12, 20.064], [8.938, 3.035, 19.693], [1.734, 5.593, 21.926], [1.985, 0.889, 16.603], [3.478, 8.356, 23.688], [8.731, 3.067, 21.734], [6.84, 7.879, 14.059], [1.759, 7.438, 15.856], [5.248, 6.421, 14.082], [1.189, 9.02, 14.761], [1.275, 9.31, 12.969], [5.333, 3.15, 19.606], [8.978, 4.868, 13.311], [5.807, 2.014, 12.271], [7.538, 1.854, 14.408], [3.771, 7.695, 16.147], [6.833, 0.481, 12.902], [8.859, 4.252, 18.166], [10.391, 7.049, 19.915], [5.935, 8.979, 15.468], [4.808, 5.805, 11.943], [2.948, 9.682, 12.459], [1.078, 7.226, 17.73], [1.318, 4.34, 17.735], [3.64, 10.375, 16.119], [8.578, 0.366, 15.444], [9.377, 4.271, 11.588], [4.547, 5.658, 15.561], [2.49, 5.404, 15.598]]}, "structure_after_r2SCAN": {"cell_angstrom": [10.5, 10.5, 29.0], "elements": "Si O O O O O O O O O Si Si O Si O O O O O Si O O Si Si Si O O Si O O O O O Si Si Si Si O O O Si O Si O O Si O Si O O O O O O O Si Si O O Si O Si Si O O Si O O O O O Si Hf Hf O Hf Hf O O O Hf O Hf O O O O O O O O O O O Hf Hf O O O O O O O O O O O Hf O O O Hf O Hf Hf O Hf O O Hf O Hf Hf O O Hf O O Hf O O Hf Hf O Hf O O O Hf O Hf O O Hf In O O Ti Ti O O O O In O O O In O O O O In Ti Ti O", "tags": "0100100000001111101000011001101000111101010101101010101100100110000111101112121222122222222111221122211212211212121112121222111221112121111212211111111111111111111111", "positions_angstrom": [[1.001, 0.464, 6.251], [0.468, 9.089, 10.03], [0.733, 9.462, 5.624], [10.414, 1.648, 5.909], [8.271, 6.46, 17.79], [9.079, 9.995, 8.588], [3.467, 5.588, 7.463], [7.79, 6.24, 5.263], [2.524, 7.428, 5.638], [0.857, 7.606, 7.576], [3.625, 1.691, 6.714], [9.263, 5.832, 5.845], [0.525, 4.615, 11.388], [4.174, 9.073, 11.597], [5.433, 9.233, 12.647], [5.268, 5.823, 16.743], [6.836, 6.975, 12.143], [1.061, 4.887, 7.812], [0.328, 0.366, 12.632], [0.24, 6.236, 8.206], [2.949, 3.075, 7.201], [9.174, 3.035, 7.942], [0.988, 7.881, 5.973], [1.063, 4.054, 15.903], [2.057, 4.002, 11.219], [4.939, 6.402, 5.315], [7.831, 2.153, 5.885], [0.362, 1.615, 11.589], [0.538, 6.496, 9.756], [4.55, 7.909, 7.395], [4.853, 2.089, 9.828], [6.599, 3.22, 7.942], [0.977, 0.293, 7.857], [2.572, 4.368, 8.075], [8.608, 5.149, 14.794], [0.061, 10.362, 9.109], [10.46, 7.679, 10.666], [7.351, 9.204, 10.511], [10.41, 6.859, 5.253], [3.884, 7.552, 11.249], [3.802, 6.824, 6.43], [7.415, 2.418, 10.174], [9.294, 2.764, 6.319], [8.523, 4.584, 9.862], [5.089, 1.95, 6.047], [7.301, 7.563, 10.744], [2.651, 4.138, 9.681], [7.906, 3.385, 8.92], [1.762, 2.421, 11.584], [3.947, 0.714, 7.948], [5.819, 4.348, 10.985], [9.305, 6.053, 7.47], [0.067, 1.122, 10.085], [6.349, 5.993, 7.425], [3.039, 4.704, 12.244], [5.929, 2.772, 10.836], [7.565, 9.588, 8.919], [6.233, 4.165, 5.488], [10.08, 4.864, 15.608], [6.339, 5.727, 5.818], [6.504, 0.295, 8.693], [4.954, 0.614, 9.196], [4.301, 8.905, 16.171], [2.498, 0.951, 5.803], [7.126, 8.416, 7.9], [6.422, 2.822, 6.355], [9.533, 4.225, 5.593], [8.882, 7.282, 10.583], [6.122, 7.045, 9.722], [9.569, 2.512, 11.969], [4.485, 9.977, 10.262], [5.906, 7.376, 8.13], [1.333, 8.054, 19.287], [9.722, -0.049, 18.348], [7.906, 1.03, 18.88], [8.336, 6.759, 23.117], [6.69, 5.142, 17.953], [1.332, 8.013, 21.533], [2.915, 6.755, 19.159], [1.335, 0.038, 21.727], [3.085, 9.425, 22.016], [4.834, 8.013, 21.535], [6.311, -0.089, 18.28], [10.088, 5.609, 23.54], [3.084, 2.802, 23.488], [8.335, 5.286, 21.731], [10.085, 8.049, 23.489], [4.833, 2.762, 21.531], [6.581, 2.801, 23.487], [6.584, 8.051, 23.492], [3.086, 0.362, 23.541], [3.244, 3.645, 19.776], [9.974, 0.571, 16.398], [9.968, 9.213, 19.896], [3.085, 4.174, 22.016], [10.085, 9.424, 22.019], [1.074, 9.618, 17.842], [8.126, 6.695, 14.874], [10.085, 2.801, 23.486], [6.584, 0.362, 23.546], [1.335, 2.764, 21.531], [1.316, 2.533, 15.48], [7.914, 9.448, 13.78], [3.086, 5.611, 23.544], [6.53, 0.869, 16.543], [8.334, 8.013, 21.535], [4.837, 0.038, 21.727], [8.146, 7.786, 19.373], [4.84, 8.927, 17.762], [4.834, 5.288, 21.728], [0.45, 7.778, 12.204], [6.584, 9.424, 22.021], [5.043, 1.154, 19.195], [1.336, 6.758, 23.115], [4.514, 7.786, 19.468], [6.298, 6.606, 19.343], [9.989, 5.465, 18.205], [8.334, 0.037, 21.732], [6.533, 9.146, 19.912], [4.835, 1.509, 23.115], [7.465, 4.298, 15.626], [8.335, 1.509, 23.116], [4.834, 6.759, 23.117], [6.583, 5.612, 23.541], [3.034, 9.158, 19.935], [1.431, 2.882, 19.234], [-0.208, 1.624, 19.323], [10.085, 0.362, 23.542], [1.336, 1.511, 23.114], [4.617, 3.728, 15.03], [-0.294, 4.087, 19.864], [6.213, 2.754, 15.62], [6.583, 4.175, 22.016], [2.168, 1.618, 17.96], [10.086, 4.174, 22.016], [8.134, 9.201, 17.849], [5.609, 3.308, 17.641], [6.598, 3.841, 19.858], [8.547, 2.762, 19.497], [1.338, 5.289, 21.724], [1.64, 0.621, 16.378], [3.081, 8.052, 23.486], [8.334, 2.763, 21.532], [6.662, 7.767, 14.007], [1.442, 7.296, 15.698], [5.083, 6.317, 13.958], [1.063, 9.078, 14.759], [1.181, 9.306, 12.945], [4.939, 2.879, 19.387], [8.739, 4.765, 13.243], [5.757, 1.969, 12.215], [7.356, 1.712, 14.297], [3.459, 7.546, 15.869], [6.754, 0.355, 12.706], [8.463, 3.969, 17.968], [10.002, 6.759, 19.7], [5.696, 8.835, 15.386], [4.717, 5.803, 11.819], [2.838, 9.64, 12.375], [0.695, 6.965, 17.523], [1.002, 4.09, 17.579], [3.385, 10.231, 15.966], [8.247, 0.194, 15.39], [9.296, 4.24, 11.553], [4.22, 5.481, 15.327], [2.146, 5.225, 15.436]]}, "run_times": ["melt and quench of 2 cells with the learned potential PET-MAD, 64 runs (166 atoms): 2,006 to 6,057 s each on 4 vCPUs (AMD EPYC, Intel Xeon).", "r²SCAN relaxation, 127 runs (166 atoms): 87 to 971 s each on 16 vCPUs (AMD EPYC, Intel Xeon).", "HSE06 single point, 4 runs (166 atoms): 554 to 1,938 s each on 16 vCPUs (AMD EPYC, Intel Xeon)."]}